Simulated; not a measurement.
{"formula": "TlCuO", "space_group": "I-4m2", "property": "electric field gradients and quadrupole couplings", "method": {"name": "r²SCAN", "program": "dft", "known_error": "In our tests on 74 crystals, 83 quadrupole couplings of various elements lay typically 10% from the measured ones, and within 25% four times in five, though small ones can be far off."}, "notes": ["The gradients are for atoms at rest. Vzz is the tensor's principal value of largest size. A coupling is the size of eQVzz/h, for the isotope's tabulated quadrupole moment Q (Stone, IAEA, INDC(NDS)-0833, 2021).", "Spin–orbit coupling is left out, which can move the gradients at and beside Tl. In our tests it moved some heavy elements' by next to nothing, and Bi's in Bi₂Se₃ by over half.", "We haven't compared a gradient at Tl with measurement, so the known error doesn't cover it.", "The remaining notes are on the crystal's structure and ground state.", "r²SCAN binds monovalent Cu in oxides too weakly against divalent Cu and the metal, by about 0.1 eV for each Cu atom in our test against measurement. So it makes Cu₂O unstable against CuO and Cu, though the real one is stable.", "r²SCAN puts Cu's and Ag's filled d levels too high, so such a compound's gap is typically 0.8 to 1.5 eV too narrow, and can close.", "With spin–orbit coupling a gap in r²SCAN is usually too narrow, so it needn't be nearer the real one than the gap without."], "caution": "Some of these results are doubtful; see the notes after them.", "values": {"sites": {"Tl": {"Vzz_1e21_V_per_m2": -18.0, "asymmetry": 0.87}, "Cu": {"Vzz_1e21_V_per_m2": -8.72, "asymmetry": 0.22, "Vzz_axis": "towards a neighbouring O", "isotope": "63Cu", "quadrupole_coupling_size_MHz": 46.4, "highest_NQR_line_MHz": 23.4}, "O": {"Vzz_1e21_V_per_m2": -3.98, "asymmetry": 0.08, "isotope": "17O", "quadrupole_coupling_size_MHz": 2.46, "highest_NQR_line_MHz": 0.738}}}, "structure": {"cell": {"a": 8.64, "c": 6.106}, "sites": [["Tl", "8i", 0.2899, 0, 0.0022], ["Cu", "8g", 0.353, 0.353, 0], ["O", "8i", 0.2849, 0, 0.4039]], "relaxed_in": "r²SCAN", "starting_structure": "a calculated one, made by putting other elements into a structure from the Materials Project or the Crystallography Open Database and relaxing it with the learned potential PET-OMat"}, "ground_state": {"method": "r²SCAN", "program": "dft", "energy_above_hull_meV_per_atom": 16, "magnetic_order": "none"}, "notes_on_the_results": {"notes": ["By Löwdin's projections, Cu's d orbitals hold 9.62 electrons, and dxy + dx²−y² − (dxz + dyz)/2 − dz² is +0.30, with z along the axis of Vzz. These counts move charge from anions to cations, so they compare only between sites with like neighbours, and to about 0.03 electron. A positive imbalance makes Vzz more positive, but uneven p orbitals, which aren't counted, often outweigh it.", "Where the asymmetry is near 1, Vzz's sign and axis say little."]}, "run_times": {"this_property": ["r²SCAN single point with electric field gradients (12 atoms, 192 k-points): 26 s on 4 vCPUs (Intel Xeon).", "r²SCAN single point (12 atoms, 192 k-points): 38 s on 4 vCPUs (Intel Xeon).", "Together these used 4.3 vCPU-minutes."]}}